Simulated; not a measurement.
{"formula": "Bi3RuO7", "space_group": "C222_1", "property": "altermagnetism and spin splitting", "method": {"name": "r²SCAN", "program": "dft", "known_error": "Its classing of a given order agreed with a second analysis for all 137 antiferromagnets in our tests, so it is as sure as the calculated order and structure."}, "notes": ["These values belong to the calculated collinear order, which may well not be the real one, and another order would have others.", "The values leave out spin–orbit coupling.", "The remaining notes are on the crystal's structure and ground state.", "The ground state's band edges weren't searched for again with spin–orbit coupling, so its gap with that may be too wide. The ground state's two gaps alone don't show whether spin–orbit coupling has inverted the bands.", "The magnetic orders were compared without spin–orbit coupling, which is strong on Ru, and can change which is lowest.", "r²SCAN can choose the wrong magnetic order, or give one to a crystal that really has none."], "caution": "The crystal's structure or ground state is in some doubt; see the notes after the results.", "structure": {"cell": {"a": 7.784, "b": 10.733, "c": 7.5}, "sites": [["Bi", "4a", 0.0439, 0, 0], ["Bi", "8c", 0.2353, 0.2629, 0.7584], ["Ru", "4a", 0.5012, 0, 0], ["O", "4b", 0, 0.1358, 0.25], ["O", "4b", 0, 0.5527, 0.25], ["O", "4b", 0, 0.8621, 0.25], ["O", "8c", 0.1684, 0.3715, 0.0389], ["O", "8c", 0.1983, 0.3816, 0.4671]], "relaxed_in": "r²SCAN", "starting_structure": "a calculated one from the Alexandria database"}, "values": {"is_altermagnet": false, "largest_spin_moment_within_a_sphere_μB": 1.32, "best_other_order_less_best_altermagnet_meV_per_magnetic_atom": -17}, "ground_state": {"method": "r²SCAN", "program": "dft", "energy_above_hull_meV_per_atom": 13, "magnetic_order": "antiferromagnetic"}, "notes_on_the_results": {"notes": ["In the calculated order, spins are opposed in all of the Ru–Ru pairs at 3.75 Å. The real crystal's pattern can be another.", "It isn't an altermagnet, since a translation takes one spin's atoms to the other's, which makes the two spins' bands the same at every k-point. Of the orders that were searched, the best altermagnet lies 17 meV per Ru higher. That compares the best order of each sort on the structure and k-points of the search's rougher runs, and so leaves out what each gains by relaxing.", "The remaining notes are on the crystal's structure and ground state.", "Without a U, the gap in r²SCAN of a compound with moments on an open d shell can be several times too narrow."]}}